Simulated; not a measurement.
{"title": "HCl breaking the Ge–Si back bond of (*Ge)(*Si)(*SiCl)GeCl, on Si₀.₅Ge₀.₅(100)-(2×1), with one Cl on each dimer atom, at site 5", "sort": "cleavage of a back bond", "process": "chemical etching, by neutral molecules or atoms in a vacuum, with no ions, light or solvent", "equation": "(*Ge)(*Si)(*SiCl)GeCl + HCl(g) → (*Ge)(*SiCl)GeCl₂ + *SiH", "notation": "A star marks an atom that is bound to the rest of the solid, a dot a dangling bond, and (g) one molecule or atom in the gas.", "surface": "Si₀.₅Ge₀.₅(100)-(2×1), with one Cl on each dimer atom.", "molecules": ["HCl, hydrogen chloride"], "series": [{"series": "A molecule breaks one of a surface atom's bonds (the proton's relay: none; the surface: Si₀.₅Ge₀.₅(100)-(2×1), with one Cl on each dimer atom; the site: 5; the bond: to *Si (a back bond); the atom's end groups: Cl; the atom's bonds to the solid: 3)", "what_changes": "the etchant", "here": "HCl"}, {"series": "A molecule breaks one of a surface atom's bonds (the etchant: HCl; the proton's relay: none; the surface: Si₀.₅Ge₀.₅(100)-(2×1), with one Cl on each dimer atom; the site: 5; the atom's end groups: Cl; the atom's bonds to the solid: 3; the kind of bond: one to the solid)", "what_changes": "the bond", "here": "to *Si (a back bond)"}, {"series": "A molecule breaks one of a surface atom's bonds (the etchant: HCl; the proton's relay: none; the atom's end groups: Cl; the atom's bonds to the solid: 3; the kind of bond: one to the solid)", "what_changes": "the surface and its site, and where an atom has unlike bonds the one that breaks", "here": "Si₀.₅Ge₀.₅(100)-(2×1), with one Cl on each dimer atom; site 5; (*Ge)(*Si)(*SiCl)GeCl; bond to *Si (a back bond)"}, {"series": "A molecule breaks one of a surface atom's bonds (the etchant: HCl; the proton's relay: none; the surface: Si₀.₅Ge₀.₅(100)-(2×1), with one Cl on each dimer atom; the site: 5; the atom's end groups at first: Cl; the kind of bond: one to the solid; the earlier steps' gas: HCl)", "what_changes": "the number of earlier steps on that atom, and where an atom has unlike bonds the one that breaks", "here": "0, (*Ge)(*Si)(*SiCl)GeCl, bond to *Si (a back bond)"}, {"series": "A molecule breaks one of a surface atom's bonds (the etchant: HCl; the proton's relay: none; the surface: Si₀.₅Ge₀.₅(100)-(2×1), with one Cl on each dimer atom; the site: 5; the atom's end groups at first: Cl; the kind of bond: one to the solid; the earlier steps' gas: Cl₂)", "what_changes": "the number of earlier steps on that atom, and where an atom has unlike bonds the one that breaks", "here": "0, (*Ge)(*Si)(*SiCl)GeCl, bond to *Si (a back bond)"}, {"series": "A molecule breaks one of a surface atom's bonds (the etchant: HX; the proton's relay: none; the surface: Si₀.₅Ge₀.₅(100)-(2×1), with one X on each dimer atom; the site: atom 54, (*Ge)(*Si)(*SiX)GeX; the bond: to *Si (a back bond); the atom's end groups: X; the atom's bonds to the solid: 3)", "what_changes": "the halogen X", "here": "Cl"}], "method": {"slab": "The slab was cut from the bulk crystal, with 7 atomic layers and an H-capped back. The lowest 2 layers and their H are held. For this record DFT relaxed all but the 32 held atoms of the slab's 80 (Ge₂₈Si₂₈H₁₆Cl₈), in a periodic cell of 11.07 by 11.07 Å at 90° (1.22 nm²) that is 27.5 Å high. The cell's sides and the held atoms' places were set beforehand, with our DFT code, another plane-wave PAW code.", "dft": "Plane-wave PAW DFT in VASP 6.6.1, with a cutoff of 500 eV, a 2×2 mesh of k-points shifted from Γ by 0.5 and 0.5 of a step, Gaussian smearing of 0.01 eV and a dipole correction. Each gas is one molecule in a box, at the same cutoff. The PAW datasets are VASP's Cl_h, Ge_GW, Ge_d, H_GW and Si, whose projectors are applied in real space on slabs. Of an element's two, the one with the d shell as valence is for its atoms in the bonds that the search named, those that leave, those bound to N, O or F before the step, and a gas's. Structures were converged on r²SCAN+rVV10's own forces, to 0.03 eV/Å unless a doubt says otherwise, by our optimiser, in which a learned potential only chooses the next point. Each energy is then a single point from a fresh start, with its total moment held at a whole number. Where a closed shell on a slab had orbitals that polarise easily, or a narrow gap, a start with opposed moments was tried too, and a triplet if that won, if the gap was narrow or, in r²SCAN+rVV10, if one atom had filled and empty levels close together. A molecule with a small gap was tried at other total moments. Other methods began from r²SCAN+rVV10's moments, and on a slab kept an open shell's total. The lowest state is given, and that search can miss a lower one. The values in HSE06-D3(BJ), rev-vdW-DF2 and RPBE are such single points on r²SCAN+rVV10's structures, and not those methods' own minima or saddles. RPBE has no dispersion term, so can put a state that dispersion binds, as it does a large adsorbed molecule, far too high. Short launches in RPBE start each run, seed its spins, and print the charges of r²SCAN+rVV10's orbitals, which they then hold still. Their energies and forces, of which VASP can warn, aren't used. HSE06's exact exchange is on VASP's coarser grid (PRECFOCK = Fast), which by an estimate puts about 1% of such cases off by 0.02 to 0.05 eV, or over 10% of a small value.", "search": "Paths were searched with the potential PET-MAD (PET-MAD-S 1.6, learned from r²SCAN without spin), with D3(BJ) added. From 1 choice of reacting atoms it relaxed 95 poses with the bonds half made, tried to climb from 3 of them to saddles, and drove the bonds from 10 other starts, and found 4 paths, repeats included. 4 of the lowest paths were then tried in DFT. Each saddle has a negative curvature in DFT, and was followed down on both sides. A lower path, or another reaction altogether, may exist. Any barrier between the gas and the path's start wasn't searched for in DFT. Beside those counts, a second search from 21 new starts, with another learned potential, offered DFT two further paths. The lowest product was also sought by a second search, from new starts. ", "zero_point_terms": "They are harmonic, from the vibrations of 10 atoms at and around the reacting bonds, with all the others held. DFT's are from central differences of 0.03 Å, which soften the turning of an X–H, so that a free H₂'s or HF's reads up to about 200i cm⁻¹. "}, "known_errors": ["Where 17 saddles from the same search were set against experiments, mostly for small molecules on silicon and metals, r²SCAN+rVV10's energy from the gas was off by 0.38 eV on average (70% of their mean size), and too low in 16. Against seven measured activation energies of eliminations from silanes, halodisilanes and germanes in the gas, r²SCAN+rVV10 with zero-point terms was off by 0.18 eV on average (8%), and missed our mark on the changes between like reactions (0.28 eV off, or about 100% of their mean size). On those molecules ωB97M-V (7%) and CCSD(T) (5%) met our marks. The highest step of one atom's removal didn't predict the measured activation energies of eight whole etches of Si and SiO₂, and missed our mark. Three of those, all by halogens or their atoms, had a stage for which no path to a stable product was found, and the other five were off by 0.8 eV on average (about 80%). These checks, and any counts of repeated searches, are from calculations in our DFT code, another code. The quickest 26 of 28 steps that were searched afresh in both codes had the same sort of outcome, though in one a search found only a part of the path. Their r²SCAN+rVV10 barriers and other energies differed by a mean 0.018 eV (under 2%), and by at most 0.05 eV but for two reaction energies (0.13 and 0.28 eV), whose searches probably found different products. The other 2 weren't compared.", "In a random 44 steps with a whole barrier, a harder search from another seed moved that by a mean 0.04 eV (3%), and lowered no highest saddle by over 0.05 eV, but in two it found only a barrier 0.3 or 0.5 eV (5 or 48%) higher. Of eight with a partial or stray path, it lowered one by 1.05 eV (75% of those barriers' mean). Of 11 with no barrier, it gave a saddle in one. ", "Energies are electronic ones, extrapolated to no smearing, with no zero-point, thermal or entropy terms and no spin–orbit coupling. They hold for this slab and coverage, and the slab's size wasn't varied for this case."], "doubts": ["The alloy is one random arrangement, with each layer half Ge and every dimer Si–Ge, whereas Ge gathers at a real face."], "reacting_bonds": {"mechanism_searched": "The reacting Ge atom gains Cl, and the Si atom from which it parts gains H.", "site_and_mechanism": "directly", "bonds_to_form": ["Ge54–Cl81", "Si43–H82"], "bonds_to_break": ["Cl81–H82", "Ge54–Si43"]}, "outcome": "Two saddles were found on the path. On the way other bonds change, and later change back (in intermediate 1, Si49–Cl81 and Ge54–H82 formed). ", "values": [{"quantity": "barrier", "definition": "The energy of saddle 1 less that of the adsorbed complex. It's the path's largest rise from a minimum to a later saddle. The path itself starts 0.38 eV above the latter, and no barrier between those two was calculated.", "eV": {"r²SCAN+rVV10": 1.57, "HSE06-D3(BJ)": 1.65, "rev-vdW-DF2": 1.39, "RPBE": 2.07}, "agreement": "The slab's 3 methods with dispersion span 0.26 eV, or 17% of r²SCAN+rVV10's value.", "zero_point_term_to_add_eV": {"r²SCAN+rVV10": -0.07}}, {"quantity": "saddle's energy from the gas", "definition": "The energy of saddle 1 less that of the reactants apart. It's negative where the saddle lies below the gas's level.", "eV": {"r²SCAN+rVV10": 1.4, "HSE06-D3(BJ)": 1.49, "rev-vdW-DF2": 1.24, "RPBE": 2.15}, "agreement": "The slab's 3 methods with dispersion agree on the sign, and span 0.25 eV, or 18% of r²SCAN+rVV10's value. RPBE, without dispersion, has the same sign as r²SCAN+rVV10.", "zero_point_term_to_add_eV": {"r²SCAN+rVV10": -0.04}}, {"quantity": "reverse barrier", "definition": "The energy of saddle 1 less that of the path's end. It's the largest such rise on the way back from the path's end.", "eV": {"r²SCAN+rVV10": 1.15, "HSE06-D3(BJ)": 1.13, "rev-vdW-DF2": 1.02, "RPBE": 1.13}, "agreement": "The slab's 3 methods with dispersion span 0.13 eV, or 11% of r²SCAN+rVV10's value.", "zero_point_term_to_add_eV": {"r²SCAN+rVV10": -0.1}}, {"quantity": "largest rise", "definition": "Each method's own largest rise from one state to a later one, between the reactants and the products, among the states that it calculated. In r²SCAN+rVV10 it's from the adsorbed complex to saddle 1.", "eV": {"r²SCAN+rVV10": 1.57, "HSE06-D3(BJ)": 1.65, "rev-vdW-DF2": 1.39, "RPBE": 2.15}, "agreement": "The slab's 3 methods with dispersion span 0.26 eV, or 17% of r²SCAN+rVV10's value.", "zero_point_term_to_add_eV": {"r²SCAN+rVV10": -0.07}}, {"quantity": "adsorption energy", "definition": "The energy of the adsorbed complex less that of the reactants apart. It's negative where the gas binds, before it reacts. Only places near the reacting sites were searched.", "eV": {"r²SCAN+rVV10": -0.17, "HSE06-D3(BJ)": -0.17, "rev-vdW-DF2": -0.15, "RPBE": 0.07}, "agreement": "The slab's 3 methods with dispersion agree on the sign, and span 0.02 eV, or 12% of r²SCAN+rVV10's value. RPBE, without dispersion, has the opposite sign to r²SCAN+rVV10.", "zero_point_term_to_add_eV": {"r²SCAN+rVV10": 0.02}}, {"quantity": "reaction energy", "definition": "The energy of the path's end less that of the reactants apart. It's negative where the step releases energy. The product is the minimum in which this path ends, and may not be the lowest.", "eV": {"r²SCAN+rVV10": 0.25, "HSE06-D3(BJ)": 0.35, "rev-vdW-DF2": 0.22, "RPBE": 1.02}, "agreement": "The slab's 3 methods with dispersion agree on the sign, and span 0.13 eV, or 52% of r²SCAN+rVV10's value. RPBE, without dispersion, has the same sign as r²SCAN+rVV10.", "zero_point_term_to_add_eV": {"r²SCAN+rVV10": 0.06}}], "rate_constants": {"about": "log₁₀ of rates in s⁻¹ over one saddle at one site, by harmonic transition-state theory. Each takes its method's energies, and r²SCAN+rVV10's quantum vibrations of the atoms that the zero-point terms cover, with those under 50 cm⁻¹ raised to that. The spread is that of the methods with dispersion. It isn't the whole error, since tunnelling, other paths, anharmonic motion and the other atoms' entropy are left out. None is given where a barrier is too low for the theory, or from a molecule that the method binds by under 3kT. They haven't been checked against measurements, and aren't rates of growth or etching.", "tables": [{"of": "From the gas over saddle 1. It's for a free site and an ideal gas at 1 Torr, and holds while adsorbed molecules mostly desorb again. None is given where they would mostly fill the site.", "rates": [{"celsius": 25, "log10_per_second": {"r²SCAN+rVV10": -20.1, "HSE06-D3(BJ)": -21.6, "rev-vdW-DF2": -17.4, "RPBE": -32.8}, "spread_in_decades": 4.2}, {"celsius": 250, "log10_per_second": {"r²SCAN+rVV10": -10.3, "HSE06-D3(BJ)": -11.1, "rev-vdW-DF2": -8.7, "RPBE": -17.5}, "spread_in_decades": 2.4}, {"celsius": 600, "log10_per_second": {"r²SCAN+rVV10": -4.9, "HSE06-D3(BJ)": -5.4, "rev-vdW-DF2": -4.0, "RPBE": -9.2}, "spread_in_decades": 1.4}]}, {"of": "From the adsorbed complex over saddle 1. The molecule can desorb instead, so this doesn't rank gases by how readily they react.", "rates": [{"celsius": 25, "log10_per_second": {"r²SCAN+rVV10": -14.0, "HSE06-D3(BJ)": -15.5, "rev-vdW-DF2": -10.9, "RPBE": null}, "spread_in_decades": 4.6}, {"celsius": 250, "log10_per_second": {"r²SCAN+rVV10": -3.3, "HSE06-D3(BJ)": -4.1, "rev-vdW-DF2": null, "RPBE": null}}]}, {"of": "Backwards from the path's end over saddle 1.", "rates": [{"celsius": 25, "log10_per_second": {"r²SCAN+rVV10": -4.7, "HSE06-D3(BJ)": -4.4, "rev-vdW-DF2": -2.5, "RPBE": -4.4}, "spread_in_decades": 2.2}, {"celsius": 250, "log10_per_second": {"r²SCAN+rVV10": 3.1, "HSE06-D3(BJ)": 3.2, "rev-vdW-DF2": 4.3, "RPBE": 3.3}, "spread_in_decades": 1.2}, {"celsius": 600, "log10_per_second": {"r²SCAN+rVV10": 7.3, "HSE06-D3(BJ)": 7.4, "rev-vdW-DF2": 8.0, "RPBE": 7.4}, "spread_in_decades": 0.7}]}]}, "notes": ["A separate search over sites and conformers found no product of this equation alone that lies more than 0.05 eV below this path's."], "states": {"about": "All of these are r²SCAN+rVV10's, unless a key names another method. An atom's number is its place in the cell, and a bonded neighbour is any atom within about 1.3 times the sum of the covalent radii, which at a saddle can be a mere contact. Energies count from the surface before the step, with any arriving gas far away. An imaginary wavenumber is from DFT's curvature along a direction that the optimiser's model gave, so its size is roughly a lower limit. Stiff vibrations are the harmonic ones above 1300 cm⁻¹, of the atoms around the reacting bonds alone. A slab's gap and edges are those of the whole thin slab at its k-points, surface states and underside included, so they aren't the material's own. Those points omit Γ, so they can overstate even the slab's gap, and serve only to compare states. Where a molecule has no bound empty level, its LUMO is a state of its box. The dipole is the whole cell's, and is positive where its positive end is on top. Bader's charges are left out where their basins were doubtful, and on a slab with covalent bonds between like atoms, where their signs can mislead. Hirshfeld's are on another scale, and are usually several times smaller. ", "in_order": [{"state": "the surface before the step", "is": "a minimum", "lengths_Å": {"Ge54–Si43": 2.41}, "bonded_neighbours_Å": {"Si43": "Si51 2.35, Si35 2.37, Si34 2.38, Ge54 2.41", "Ge54": "Cl78 2.16, Si43 2.41, Si55 2.47, Ge46 2.44"}, "hirshfeld_charges_e": {"Si43": -0.01, "Ge54": 0.1}, "gap_eV": {"r²SCAN+rVV10": 1.48, "HSE06-D3(BJ)": 1.89}, "band_edges_from_the_vacuum_eV": {"r²SCAN+rVV10": {"highest_filled": -6.3, "lowest_empty": -4.82}, "HSE06-D3(BJ)": {"highest_filled": -6.56, "lowest_empty": -4.67}}, "dipole_e_Å": -0.9}, {"state": "the arriving gas", "is": "a molecule of HCl", "lengths_Å": {"Cl81–H82": 1.28}, "stiff_vibrations_per_cm": [2979], "bonded_neighbours_Å": {"Cl81": "H82 1.28", "H82": "Cl81 1.28"}, "hirshfeld_charges_e": {"Cl81": -0.11, "H82": 0.11}, "homo_lumo_gap_eV": {"r²SCAN+rVV10": 7.79, "HSE06-D3(BJ)": 8.3}}, {"state": "the adsorbed complex", "is": "a minimum off the path, the lowest that was found with the gas whole, which may lie at another site", "energy_eV": -0.17, "lengths_Å": {"Cl81–H82": 1.28, "H82–Cl78": 2.61, "H82–Cl75": 2.95}, "stiff_vibrations_per_cm": [2905], "bonded_neighbours_Å": {"Cl75": "Si51 2.05", "Cl78": "Ge54 2.17", "Cl81": "H82 1.28", "H82": "Cl81 1.28"}, "hirshfeld_charges_e": {"Cl75": -0.06, "Cl78": -0.12, "Cl81": -0.12, "H82": 0.06}, "gap_eV": {"r²SCAN+rVV10": 1.49, "HSE06-D3(BJ)": 1.89}, "dipole_e_Å": -1.08}, {"state": "the path's start", "is": "a minimum", "energy_eV": 0.2, "lengths_Å": {"Ge54–Cl81": 3.68, "Si43–H82": 3.32, "Cl81–H82": 1.3, "Ge54–Si43": 2.42}}, {"state": "saddle 1", "is": "a saddle", "energy_eV": 1.4, "lengths_Å": {"Ge54–Cl81": 3.09, "Si43–H82": 1.7, "Cl81–H82": 1.8, "Ge54–Si43": 2.76}, "angles_deg": {"H82–Cl81–Ge54": 34, "Si43–Ge54–Cl81": 69, "Cl81–H82–Si43": 145, "Ge54–Si43–H82": 42}, "imaginary_wavenumber_per_cm": 533, "bonded_neighbours_Å": {"Si43": "H82 1.70, Si51 2.34, Si35 2.37, Si34 2.40, Ge54 2.76", "Ge54": "H82 1.89, Cl78 2.15, Si55 2.45, Si43 2.76, Ge46 2.46", "Cl81": "Si49 2.59", "H82": "Si43 1.70, Ge54 1.89"}, "hirshfeld_charges_e": {"Si43": 0.04, "Ge54": 0.17, "Cl81": -0.13, "H82": -0.03}, "gap_eV": {"r²SCAN+rVV10": 1.42, "HSE06-D3(BJ)": 1.84}, "dipole_e_Å": -0.94, "other_bonds_since_the_reactants": "Si49–Cl81 formed"}, {"state": "intermediate 1", "is": "a minimum", "energy_eV": 1.05, "lengths_Å": {"Ge54–Cl81": 3.18, "Si43–H82": 1.59, "Cl81–H82": 2.59, "Ge54–Si43": 3.21}, "other_bonds_since_the_reactants": "Si49–Cl81 and Ge54–H82 formed"}, {"state": "saddle 2", "is": "a saddle", "energy_eV": 1.2, "lengths_Å": {"Ge54–Cl81": 2.72, "Si43–H82": 1.56, "Cl81–H82": 2.57, "Ge54–Si43": 3.24}, "angles_deg": {"H82–Cl81–Ge54": 38, "Si43–Ge54–Cl81": 65, "Cl81–H82–Si43": 100, "Ge54–Si43–H82": 12}, "stiff_vibrations_per_cm": [1822], "bonded_neighbours_Å": {"Si43": "H82 1.56, Si51 2.33, Si35 2.34, Si34 2.35", "Ge54": "H82 1.74, Cl78 2.14, Cl81 2.72, Ge46 2.44, Si55 2.50", "Cl81": "Ge54 2.72", "H82": "Si43 1.56, Ge54 1.74"}, "hirshfeld_charges_e": {"Si43": 0.08, "Ge54": 0.22, "Cl81": -0.21, "H82": -0.09}, "gap_eV": {"r²SCAN+rVV10": 1.18, "HSE06-D3(BJ)": 1.6}, "dipole_e_Å": -0.94}, {"state": "the path's end", "is": "a minimum", "energy_eV": 0.25, "lengths_Å": {"Ge54–Cl81": 2.16, "Si43–H82": 1.48, "Cl81–H82": 2.69, "Ge54–Si43": 3.59}, "stiff_vibrations_per_cm": [2177], "bonded_neighbours_Å": {"Si43": "H82 1.48, Si34 2.35, Si51 2.36, Si35 2.36", "Ge54": "Cl81 2.16, Cl78 2.18, Si55 2.47, Ge46 2.53", "Cl81": "Ge54 2.16", "H82": "Si43 1.48"}, "hirshfeld_charges_e": {"Si43": 0.05, "Ge54": 0.21, "Cl81": -0.11, "H82": -0.09}, "gap_eV": {"r²SCAN+rVV10": 1.55, "HSE06-D3(BJ)": 1.97}, "dipole_e_Å": -0.94}]}, "structures": {"about": "Positions in Å of the reacting groups and the atoms that hold them, with the vacuum along +z. The minima and saddles are r²SCAN+rVV10's. The slab is periodic in its plane, so two bonded atoms may be printed a cell apart.", "the path's start": "Si34 5.53 8.30 12.72; Si35 2.79 11.04 12.41; Si43 4.09 9.76 13.96; Ge46 1.31 6.98 13.92; Si49 6.07 4.98 15.16; Si51 4.97 11.62 15.12; Ge54 2.15 8.93 15.15; Si55 0.41 10.67 15.04; Cl78 2.25 8.52 17.27; Cl81 5.45 8.15 16.57; H82 5.53 9.40 16.93", "saddle 1": "Si34 5.57 8.29 12.65; Si35 2.73 11.04 12.39; Si43 4.15 9.81 13.83; Ge46 1.26 6.96 13.93; Si49 6.05 5.13 15.27; Si51 5.03 11.53 15.16; Ge54 1.93 8.95 15.21; Si55 0.34 10.79 15.02; Cl78 2.16 8.78 17.34; Cl81 4.30 7.00 15.63; H82 3.75 8.55 14.89", "saddle 2": "Si34 5.57 8.26 12.65; Si35 2.75 11.08 12.34; Si43 4.26 9.91 13.70; Ge46 1.22 6.90 13.91; Si49 6.03 5.11 15.25; Si51 5.08 11.56 15.12; Ge54 1.85 8.67 15.47; Si55 0.38 10.67 15.12; Cl78 1.86 8.48 17.60; Cl81 4.15 7.22 15.47; H82 3.21 9.52 14.79", "the path's end": "Si34 5.61 8.31 12.56; Si35 2.78 11.05 12.36; Si43 4.20 9.77 13.74; Ge46 1.21 6.96 14.11; Si49 6.00 5.10 15.10; Si51 5.01 11.49 15.14; Ge54 1.52 8.73 15.89; Si55 0.33 10.76 15.15; Cl78 0.11 8.31 17.50; Cl81 3.35 8.70 17.03; H82 3.24 8.81 14.34"}, "run_times": ["search for the step's paths with the learned potential PET-MAD and D3(BJ) (82 atoms): 940 s on 16 vCPUs (AMD EPYC).", "starts for a second search with the learned potential PET-MAD and D3(BJ) (82 atoms): 197 s on 8 vCPUs (AMD EPYC).", "searches for saddles and their ends with a learned potential, and not DFT (82 atoms): 65 s on one shared H100.", "single points on a second search's paths with the learned potential PET-MAD and D3(BJ) (82 atoms): 41 s on 4 vCPUs (AMD EPYC).", "r²SCAN+rVV10 relaxation in VASP, with the learned potential PET-MAD choosing the steps, 7 runs (80 to 82 atoms): 307 to 846 s each on 32 vCPUs (AMD EPYC).", "r²SCAN+rVV10 single point in VASP, after a rough start in RPBE, 19 runs (80 to 82 atoms): 252 to 519 s each on 32 vCPUs (AMD EPYC, Intel Xeon).", "r²SCAN+rVV10 relaxation of a molecule in VASP, with the learned potential PET-MAD choosing the steps (2 atoms): 57 s on 8 vCPUs (AMD EPYC).", "r²SCAN+rVV10 single point of a molecule in VASP, after a rough start in RPBE (2 atoms): 91 s on 8 vCPUs (AMD EPYC).", "r²SCAN+rVV10 search for saddles and their ends in VASP, with the learned potential PET-MAD choosing the steps (82 atoms): 40,721 s on 32 vCPUs (AMD EPYC).", "search for the lowest product with the learned potential PET-MAD and D3(BJ) (82 atoms): 223 s on 16 vCPUs (AMD EPYC).", "first guesses at the step's saddles with the learned potential PET-MAD and D3(BJ) (82 atoms): 286 s on 16 vCPUs (AMD EPYC).", "relaxations with a learned potential, and not DFT (82 atoms): 21 s on one shared H100.", "checks of the proposed structures with the learned potential PET-MAD and D3(BJ) (82 atoms): 18 s on 8 vCPUs (Intel Xeon).", "rev-vdW-DF2 single point in VASP, after a rough start in RPBE, 10 runs (80 to 82 atoms): 306 to 543 s each on 16 vCPUs (AMD EPYC, Intel Xeon).", "RPBE single point in VASP, after a rough start in RPBE, 10 runs (80 to 82 atoms): 253 to 442 s each on 16 vCPUs (AMD EPYC, Intel Xeon).", "HSE06-D3(BJ) single point in VASP, after a rough start in RPBE, 10 runs (80 to 82 atoms): 593 to 1,626 s each on 32 vCPUs (AMD EPYC, Intel Xeon).", "rev-vdW-DF2 single point of a molecule in VASP, after a rough start in RPBE (2 atoms): 48 s on 8 vCPUs (AMD EPYC).", "RPBE single point of a molecule in VASP, after a rough start in RPBE (2 atoms): 26 s on 8 vCPUs (AMD EPYC).", "HSE06-D3(BJ) single point of a molecule in VASP, after a rough start in RPBE (2 atoms): 37 s on 8 vCPUs (AMD EPYC).", "r²SCAN+rVV10 force constants by finite differences in VASP, 9 runs (80 to 82 atoms): 4,127 to 7,770 s each on 32 vCPUs (AMD EPYC, Intel Xeon).", "r²SCAN+rVV10 force constants by finite differences in VASP (2 atoms): 359 s on 8 vCPUs (AMD EPYC).", "r²SCAN+rVV10 search for a saddle and its ends in VASP, with the learned potential PET-MAD choosing the steps, 2 runs (82 atoms): 2,623 to 3,821 s each on 32 vCPUs (Intel Xeon)."]}